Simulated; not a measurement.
{"formula": "Sr3Ga2", "space_group": "C2/c", "property": "plasma frequency and Fermi velocity", "method": {"name": "r²SCAN", "program": "The DFT code and BoltzTraP2 26.3.1", "known_error": "In our tests on 28 metals, its plasma frequencies missed the measured ones by 13% in the median and were mostly too high, most of all in the magnets Fe and FeSn, at 1.7 and 2.6 times the measured."}, "notes": ["BoltzTraP2 interpolated the bands from 540 irreducible k-points. The sums over the Fermi surface are at 300 K, without spin–orbit coupling. The plasma frequency is Drude's, unscreened. All electrons are taken to have one mean free path λ, which isn't calculated. Correlations that make electrons heavier are left out."], "structure": {"cell": {"a": 8.872, "b": 8.776, "c": 8.842, "beta": 108.89}, "sites": [["Sr", "4e", 0, 0.1738, 0.25], ["Sr", "8f", 0.2053, 0.4577, 0.9661], ["Ga", "8f", 0.0897, 0.2095, 0.6619]], "relaxed_in": "r²SCAN", "starting_structure": "a calculated one, made by putting other elements into a structure from the Materials Project or the Crystallography Open Database and relaxing it with the learned potential PET-OMat"}, "values": {"plasma_frequency_eV": 2.15, "rms_fermi_velocity_1e5_m_per_s": 2.96, "resistivity_times_mean_free_path_1e-16_ohm_m2": 34.5, "lowest_plasma_frequency_eV": 2.01, "highest_plasma_frequency_eV": 2.27, "resistivity_times_mean_free_path_along_best_axis_1e-16_ohm_m2": 32.0, "resistivity_times_mean_free_path_along_worst_axis_1e-16_ohm_m2": 37.6}, "ground_state": {"method": "r²SCAN", "program": "dft", "energy_above_hull_meV_per_atom": 26, "magnetic_order": "none"}, "notes_on_the_results": {"notes": ["The plasma frequency is 2.27 eV at 12° from the normal to the ab plane, 2.15 along b and 2.01 at 12° from a, with a root mean square of 2.15. On their own k-mesh, these sums have 0.66 states per eV and atom at the Fermi level.", "The resistivity times λ is 32.0 × 10⁻¹⁶ Ω m² along b, 34.3 at 13° from [101] and 37.6 at 13° from [10−1], with a harmonic mean of 34.5."]}, "run_times": {"this_property": ["r²SCAN single point with band energies, 5 runs (10 atoms, 144 k-points): from 15 s (bands at 78 k-points) to 23 s (bands at 320 k-points) on 16 vCPUs (AMD EPYC), summing to 1.7 min.", "BoltzTraP2, band interpolation and Boltzmann transport, 3 runs (10 atoms, 6 bands): from 2 s (78 irreducible k-points) to 4 s (540 irreducible k-points) on 4 vCPUs (AMD EPYC), summing to 9 s.", "Together these used 28 vCPU-minutes."]}}